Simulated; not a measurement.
{"formula": "C13H8CuF3N2Se", "space_group": "C2/m", "property": "relaxed structure and formation energy", "method": {"name": "r²SCAN+rVV10", "program": "dft", "known_error": "On molecular and organic crystals with hydrogen in our tests, none with a Hubbard U, it put 14 formation energies 0.1 eV per atom below their measured enthalpies, and made volumes 5% too small, on average. Its competing phases and elements may have used any of our builds. Put on one zero, their energies agreed within 0.13 meV per atom in nine of ten, but about one magnetic run in fifty ended in another state."}, "notes": ["The hull is built from a list of measured and predicted phases of these elements, in the same method. Most of those were relaxed by a learned potential and then loosely by DFT, which in a few left the potential's cell as it was.", "In our tests the cohesive energies of 22 transition metals missed by 0.4 eV per atom on average, and a compound carries its elements' errors in proportion.", "The formation energy leaves out zero-point energy, which matters with so much hydrogen.", "The cohesive energy is relative to free atoms, and not to free molecules.", "An organic compound can lie far above the hull and still keep, since its bonds change only over high barriers.", "The groups are judged by their atoms' distances, and leave out bonds to metals.", "A label such as H1 counts that element's sites, in the structure's order.", "Our list of phases has no other structure of this formula, so none was compared.", "r²SCAN+rVV10 puts Cu's and Ag's filled d levels too high, so such a compound's gap is typically 0.6 to 1.1 eV too narrow, and can close."], "structure": {"cell": {"a": 9.819, "b": 17.876, "c": 7.83, "beta": 114.78}, "sites": [["N", "8j", 0.0547, 0.1554, 0.8694], ["H", "8j", 0.056, 0.4117, 0.8846], ["H", "8j", 0.1342, 0.0996, 0.7005], ["H", "8j", 0.1577, 0.3399, 0.6886], ["H", "8j", 0.2066, 0.2138, 0.5815], ["Cu", "4g", 0, 0.0708, 0], ["C", "4i", 0.2407, 0, 0.4316], ["C", "8j", 0.0304, 0.3598, 0.9363], ["C", "8j", 0.0304, 0.2228, 0.9314], ["C", "8j", 0.0631, 0.2913, 0.867], ["C", "8j", 0.1163, 0.1542, 0.7473], ["C", "8j", 0.1289, 0.2882, 0.7383], ["C", "8j", 0.1562, 0.2192, 0.6802], ["Se", "4i", 0.2229, 0, 0.1742], ["F", "4i", 0.1079, 0, 0.4445], ["F", "8j", 0.1833, 0.4395, 0.4691]], "relaxed_in": "r²SCAN+rVV10", "before_relaxation": {"source": "a measured one from the Crystallography Open Database", "space_group": "C2/m", "cell": {"a": 10.015, "b": 17.961, "c": 8.029, "beta": 114.14}, "sites": [["N", "8j", 0.0546, 0.1596, 0.8719], ["H", "8j", 0.0503, 0.4073, 0.8994], ["H", "8j", 0.1354, 0.1128, 0.7133], ["H", "8j", 0.1557, 0.3329, 0.7072], ["H", "8j", 0.1933, 0.2222, 0.6004], ["Cu", "4g", 0, 0.0719, 0], ["C", "4i", 0.2286, 0, 0.4203], ["C", "8j", 0.0291, 0.3621, 0.9395], ["C", "8j", 0.0311, 0.2255, 0.9328], ["C", "8j", 0.0604, 0.2943, 0.8683], ["C", "8j", 0.1159, 0.1585, 0.7532], ["C", "8j", 0.1276, 0.2894, 0.7467], ["C", "8j", 0.1526, 0.2243, 0.6857], ["Se", "4i", 0.2177, 0, 0.1752], ["F", "4i", 0.102, 0, 0.4341], ["F", "8j", 0.2024, 0.442, 0.4854]]}}, "values": {"formation_energy_eV_per_atom": -0.237, "energy_above_hull_meV_per_atom": 297, "cohesive_energy_eV_per_atom": 5.16, "band_gap_eV": 0.88, "gap_is_direct": false, "least_direct_gap_eV": 0.9, "density_g_per_cm3": 2.09, "volume_Å3_per_atom": 11.14, "magnetic_order": "none", "covalent_groups_of_non_metals_per_formula_unit": {"C12H8N2": 1, "CF3Se": 1}, "dimensions_of_bonding": 0, "is_polar": false, "nearest_neighbours_Å": {"H–C": 1.08, "N–C": 1.33, "C–F": 1.35, "C–C": 1.36, "C–Se": 1.95, "N–Cu": 2.02}, "neighbours": {"N": "2 C at 1.33 and 1.36 Å (118° apart) and 1 Cu at 2.02 Å", "H1, H2, H3 and H4": "1 C at 1.08 to 1.09 Å", "Cu": "2 N at 2.02 Å (83° apart), 2 Se at 2.40 Å and 1 Cu at 2.53 Å [CuN₂Se₂, with angles of 83, 108, 116 and 119°]", "C1": "3 F (1 at 1.35 and 2 at 1.36 Å) and 1 Se at 1.95 Å", "C2, C6 and C7": "1 H at 1.08 to 1.09 Å and 2 C at 1.36 to 1.43 Å (C–C–C 119 to 121°)", "C3": "1 N at 1.36 Å and 2 C at 1.41 and 1.43 Å", "C4": "3 C (2 at 1.41 and 1 at 1.43 Å)", "C5": "1 H at 1.08 Å, 1 N at 1.33 Å and 1 C at 1.40 Å (N–C–C 123°)", "Se": "1 C at 1.95 Å and 2 Cu at 2.40 Å", "F1 and F2": "1 C at 1.35 to 1.36 Å"}, "lowest_mixture_of_other_formulas": [{"formula": "C", "share_of_atoms": 0.464}, {"formula": "NH4HF2", "space_group": "Pmna", "share_of_atoms": 0.381, "formation_energy_eV_per_atom": -1.183, "structure_is_from": "the Materials Project"}, {"formula": "CuSe", "space_group": "P-3m1", "share_of_atoms": 0.071, "formation_energy_eV_per_atom": -0.189, "structure_is_from": "our own calculations"}, {"formula": "NH4F", "space_group": "P-43m", "share_of_atoms": 0.071, "formation_energy_eV_per_atom": -0.962, "structure_is_from": "our own calculations"}, {"formula": "N2", "space_group": "P4_2/mnm", "share_of_atoms": 0.012, "formation_energy_eV_per_atom": -0.047, "structure_is_from": "the Materials Project"}], "energy_above_that_mixture_meV_per_atom": 297}, "measured": ["Measured at 173 K: a = 10.015 Å, b = 17.961 Å, c = 8.029 Å and β = 114.14° (Chen et al., Organic letters, 2014; COD 1513395). The relaxed volume is 5.3% smaller. In the measured cell, the relaxed fractional coordinates put every atom but H within 0.19 Å of its measured place, and every H within 0.29 Å. A measured place of H is often rough, above all where it was found with X-rays, which hardly see H and put it too near the atom that it is bonded to. One C atom's 3 nearest F in the measured crystal lie at a mean of 1.31 Å, and in the relaxed one the same atoms lie at a mean of 1.36 Å. Either the calculation or the measurement may be at fault, since published coordinates are often much less sure than the cell."], "notes_on_the_results": {"notes": ["DFT reaches this structure both by itself and after a learned potential has taken the relaxation's first steps. No distortion of lower symmetry was looked for, except any that an order of spins or orbitals brings, so the crystal may be unstable against one.", "Its volume ends 5% smaller than in the measured structure from which it began. The calculation leaves out thermal and zero-point expansion.", "Through its 2 N and 2 Se, Cu shares an edge with 1 Cu. That count leaves out C and F.", "The strongest bonds, judged by their lengths, form separate Cu₂C₂₆N₄H₁₆Se₂F₆ groups, and the shortest contact between those is H–H at 2.22 Å. Between atoms other than H it is F–F at 2.61 Å.", "The formation energy is relative to N₂ molecules, H₂ molecules, fcc Cu, graphite, trigonal Se and F₂ molecules.", "The NH₄F in the mixture lies 11 meV per atom below a measured form, which is in space group P6_3mc (COD 2107259).", "No lower state came from starting with parallel or opposed spins.", "The band gap is indirect, from the zone-boundary point k = (0, 1, 0.5) to Γ. The least direct gap lies at the zone-boundary point k = (0, 1, 0.5). Here k is in the reciprocal axes of the conventional cell."]}, "run_times": {"relaxation_and_ground_state": ["The learned potential PET-MAD, first guess at the structure, which DFT may not use (56 atoms): 24 s on 4 vCPUs (AMD EPYC).", "r²SCAN+rVV10 single point, 6 runs (56 atoms): from 14 s (24 k-points, light settings) to 56 s (96 k-points) on 16 vCPUs (Intel Xeon), summing to 3.5 min.", "r²SCAN+rVV10 relaxation, 4 runs (56 atoms): from 17 s (36 k-points, 2 steps) to 99 s (36 k-points, 12 steps) on 16 vCPUs (Intel Xeon), summing to 3.4 min.", "r²SCAN+rVV10 single point with band energies, 2 runs (56 atoms, 48 k-points): 47 s (bands at 25 k-points) and 62 s (bands at 80 k-points) on 16 vCPUs (Intel Xeon).", "Together these used 2.4 vCPU-hours."]}}